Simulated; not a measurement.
{"formula": "Y2B3C", "space_group": "Pmm2", "property": "relaxed structure and formation energy", "method": {"name": "r²SCAN", "program": "our DFT code", "known_error": "On alloys and other crystals with few anions or none in our tests, it missed measured formation enthalpies by 0.05 eV per atom and volumes by 1.5% on average. Its competing phases and elements may have used any of our builds. Put on one zero, their energies agreed within 0.13 meV per atom in nine of ten, but about one magnetic run in fifty ended in another state."}, "notes": ["A learned potential took the relaxation's first steps, and DFT finished it. No distortion of lower symmetry was looked for, except any that an order of spins or orbitals brings, so the crystal may be unstable against one.", "The hull is built from a list of measured and predicted phases of these elements, in the same method. Most of those were relaxed by a learned potential and then loosely by DFT, which in a few left the potential's cell as it was.", "In our tests the cohesive energies of 22 transition metals missed by 0.4 eV per atom on average, and a compound carries its elements' errors in proportion.", "The states at the Fermi level are averaged over about 0.1 eV.", "A label such as Y1 counts that element's sites, in the structure's order.", "The formation energy is relative to hcp Y (ferromagnetic in r²SCAN, unlike the real metal; the moments lower that metal by about 40 meV per Y atom), α-rhombohedral B and graphite.", "Our list of phases has no other structure of this formula, so none was compared."], "values": {"formation_energy_eV_per_atom": -0.515, "energy_above_hull_meV_per_atom": 123, "cohesive_energy_eV_per_atom": 6.25, "band_gap_eV": 0.0, "states_at_fermi_level_per_eV_per_atom": 0.22, "unenhanced_sommerfeld_coefficient_mJ_per_K2_per_mol_of_atoms": 0.51, "density_g_per_cm3": 5.42, "volume_Å3_per_atom": 11.35, "magnetic_order": "none", "dimensions_of_bonding": 3, "is_polar": true, "nearest_neighbours_Å": {"B–C": 1.76, "B–B": 1.83, "Y–B": 2.65}, "neighbours": {"Y1": "8 B (2 at 2.65, 2 at 2.67 and 4 at 2.68 Å), 4 C at 2.66 Å and 6 Y (2 at 3.13, 2 at 3.17 and 2 at 3.21 Å)", "Y2": "10 B (4 at 2.68, 4 at 2.70 and 2 at 2.72 Å), 2 C at 2.68 Å and 6 Y (2 at 3.13, 2 at 3.17 and 2 at 3.21 Å)", "B1": "2 C at 1.84 Å, 1 B at 1.88 Å and 6 Y (2 at 2.65 and 4 at 2.68 Å)", "B2": "3 B (2 at 1.83 and 1 at 1.88 Å) and 6 Y (2 at 2.67 and 4 at 2.70 Å)", "B3": "1 C at 1.76 Å, 2 B at 1.83 Å and 6 Y (4 at 2.68 and 2 at 2.72 Å)", "C": "3 B (1 at 1.76 and 2 at 1.84 Å) and 6 Y (4 at 2.66 and 2 at 2.68 Å)"}, "lowest_mixture_of_other_formulas": [{"formula": "Y2B5", "space_group": "P2_1/c", "share_of_atoms": 0.583, "formation_energy_eV_per_atom": -0.668, "structure_is_by_analogy": true}, {"formula": "Y3BC3", "space_group": "Cmcm", "share_of_atoms": 0.233, "formation_energy_eV_per_atom": -0.583, "structure_is_by_analogy": true}, {"formula": "Y4B3C4", "space_group": "P-1", "share_of_atoms": 0.183, "formation_energy_eV_per_atom": -0.607, "structure_is_by_analogy": true}], "energy_above_that_mixture_meV_per_atom": 123}, "structure": {"cell": {"a": 3.17, "b": 3.916, "c": 5.486}, "sites": [["Y", "1a", 0, 0, 0], ["Y", "1c", 0.5, 0, 0.4911], ["B", "1b", 0, 0.5, 0.3253], ["B", "1b", 0, 0.5, 0.668], ["B", "1d", 0.5, 0.5, 0.8352], ["C", "1d", 0.5, 0.5, 0.1563]], "relaxed_in": "r²SCAN", "before_relaxation": {"source": "a calculated one from the Alexandria database", "space_group": "Pmm2", "cell": {"a": 3.17, "b": 3.923, "c": 5.494}, "sites": [["Y", "1a", 0, 0, 0], ["Y", "1c", 0.5, 0, 0.4925], ["B", "1b", 0, 0.5, 0.3255], ["B", "1b", 0, 0.5, 0.668], ["B", "1d", 0.5, 0.5, 0.8365], ["C", "1d", 0.5, 0.5, 0.1568]]}}, "repeats": [{"of": "relaxation and ground state", "report": ["VASP relaxed Y₂B₃C again in r²SCAN, from our DFT code's structure but with its own starting spins, with VASP's own PAW files and energies of the elements. Our DFT code's values are in brackets.", "It has space group Pmm2, with a = 3.173 Å (3.170 Å), b = 3.916 Å (3.916 Å), c = 5.485 Å (5.486 Å), and no atom shifted by more than 0.001 Å within the cell.", "Formation energy: −0.515 eV per atom (−0.515).", "Volume: 11.36 Å³ per atom (11.35).", "Gap: 0.00 eV (0.00)."], "run_times": {"this_calculation": ["The learned potential PET-OMat, finite-difference Hessian to precondition DFT's relaxation, 2 runs (6 atoms): 10 to 11 s each on 4 vCPUs (AMD EPYC)."]}}], "notes_on_the_results": {"notes": ["Through its 4 C, Y1 shares edges with 6 Y, and corners with 8 Y (Y–C–Y 139 to 142°). Through its 2 C, Y2 shares edges with 2 Y, and corners with 6 Y (Y–C–Y 94 to 139°). That count leaves out B.", "No lower state came from starting with parallel spins."]}, "run_times": {"relaxation_and_ground_state": ["The learned potential PET-MAD, first guess at the structure, which DFT may not use (6 atoms): 10 s on 4 vCPUs (AMD EPYC).", "Our DFT code, r²SCAN single point, 5 runs (6 atoms): from 8 s (120 k-points, spin-polarised) to 17 s (1,296 k-points) on 4 vCPUs (Intel Xeon), summing to 68 s.", "Our DFT code, r²SCAN relaxation (6 atoms, 540 k-points, 7 steps): 23 s on 4 vCPUs (Intel Xeon).", "Our DFT code, r²SCAN relaxation (6 atoms, 1,296 k-points, 4 steps): 5 s on 16 vCPUs (AMD EPYC).", "Our DFT code, r²SCAN single point with band energies (6 atoms, 630 k-points, bands at 492 k-points): 4 s on 16 vCPUs (AMD EPYC).", "Together these used 9.1 vCPU-minutes."]}}